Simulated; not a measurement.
{"material": "amorphous SiO₂/largely crystalline HfO₂ with an oxide layer of 50% Ag and 50% Sr, at 10.9×10¹⁴ cations/cm²", "family": "thinner and thicker dipole layers between amorphous silica and largely crystalline hafnia", "design": {"dopant": "Ag", "codopant": "Sr", "share": 50, "cations": 12}, "added_cations_1e14_per_cm2": {"Ag": 5.44, "Sr": 5.44}, "method": "Learned potentials made this structure. NEP89 quenched the two films, and PET-MAD relaxed them, and then, with every mass set to 25 u, melted the middle of the stack at 5000 K, held it at 3200 K for 4.5 ps, cooled it to 1400 K in 9 ps and then to 100 K, and relaxed it. r²SCAN at 500 eV (PAW, Γ point, dipole correction) then relaxed it for up to 12 steps, towards 0.12 eV/Å. Atoms tagged 0 stayed where the potentials put them, and those tagged 2 moved as one body. The undoped stacks' and crystalline oxides' values were calculated beforehand in the DFT code, with the same PAW files. A threshold shift is the vacuum step of a blank, which is the same stack with a layer of HfO₂, less this stack's. The blank's layer has as many cations as this one. What HSE06 adds to the blank is taken from a blank with eight. No cell was tested for whether bonds still join the silica to the hafnia.", "check_against_measurements": "At this dose the method failed its check. With La, Al and Y, mean shifts from the blank were 0.37 V off, where predicting no shift gives 0.29, though the three came out in the measured order. From the stack with no layer, which wasn't the check's zero, they were 0.20 V off. The measured values were interpolated or scaled from other doses, and the other elements and quantities are unchecked at this one. No measured shift was compared for Ag. Measured with Sr alone, in other stacks: the most negative of five caps of unknown dose (Kirsch et al., Applied Physics Letters, 2008), whose shifts were 0.25 to 0.6 V in size (Sivasubramani et al., VLSI Symposium 2007).", "limits": "There is no silicon channel, gate metal or fixed charge, and the layer was put at the interface by hand. The potentials have no explicit long-range electrostatics. PET-MAD's energies favour large dipoles more than r²SCAN's do, so it probably exaggerates differences between layers. The slab's free faces can set its gap. The melt's height is fixed by an assumed volume for each oxide, which the added thickness mostly repeats.", "note": "This is one small glass. Its step scatters from glass to glass by 0.6 to 1.2 V, depending on the layer, so only the mean of many is a prediction. A state's shares are as the DFT code divides it among the atoms, and another division would give other shares.", "zero_of_the_shifts": "The blank only adds HfO₂ to HfO₂, which should shift nothing, yet its vacuum step lies 0.41 ± 0.05 V from that of the stack with no layer, for an unknown cause. So the zero of these shifts is unsure by about that much, and those from the blank were mostly more negative than the measured ones.", "threshold_shift_of_all_cells_V": {"mean": -1.502, "standard_error": 0.084, "cells": 121, "mean_from_the_stack_with_no_layer": -1.075}, "r2SCAN": {"vacuum_step_hafnia_less_silica_eV": -1.412, "slab_gap_eV": 1.548, "highest_filled_state_shares": {"O": 0.57, "Si": 0.0, "Hf": 0.02, "Sr": 0.01, "Ag": 0.4}, "lowest_empty_state_shares": {"O": 0.38, "Si": 0.02, "Hf": 0.03, "Sr": 0.02, "Ag": 0.55}, "threshold_shift_V": -0.535, "largest_force_left_eV_per_angstrom": 0.348, "dopants": {"Ag": {"effective_coordination_number": 2.51, "oxygen_bond_angstrom": 2.229, "share_of_its_oxygens_on_Si": 0.54, "share_of_its_oxygens_on_Hf": 0.38}, "Sr": {"effective_coordination_number": 5.16, "oxygen_bond_angstrom": 2.542, "share_of_its_oxygens_on_Si": 0.44, "share_of_its_oxygens_on_Hf": 0.63}}, "Si_O_Si_bridges": 41, "oxygens_on_one_Si": 14, "O_O_bonds": 0}, "structure_from_the_learned_potentials": {"cell_angstrom": [10.5, 10.5, 30.0], "elements": "O O O O O Si O Si O O O O Si O Si O Si O Si O O O O Si O Si Si Si O Si O O O Si O Si Si O Si Si O O Si O O Si O Si O O O O O O O Si Si O O O O Si O O O O O O Si O O Si O O O O Hf O Hf Hf Hf Hf O O O O O O O Hf O O O O O O Hf O Hf Hf O O O O O O Hf O O O O Hf O Hf O O O Hf O Hf O O O O Hf O O O O O Hf Hf Hf O O Hf Hf O O Hf O Hf Hf Hf Sr Sr O Sr Sr O Sr Ag O Ag Ag Ag O O Ag Sr O O O O Ag", "tags": "111010001010100110011111111010010001111111010010001100111010000001000010112111222221212221211121221211112122112121212222221122122212111112112112111111111111111111111", "positions_angstrom": [[0.338, 4.911, 14.85], [2.532, 7.749, 10.042], [7.594, 8.288, 11.816], [7.817, 4.798, 8.059], [1.033, 3.546, 12.182], [1.522, 1.25, 6.308], [5.402, 3.393, 7.802], [4.64, 0.647, 6.44], [5.414, 7.656, 13.967], [2.52, 8.545, 5.488], [3.874, 4.554, 9.82], [1.077, 5.396, 6.789], [3.498, 0.341, 10.842], [9.558, 6.74, 8.02], [8.636, 4.002, 6.903], [9.29, 1.72, 9.644], [2.507, 8.266, 11.64], [3.071, 0.876, 6.194], [10.462, 2.067, 8.662], [3.352, 9.622, 11.899], [0.948, 8.635, 11.878], [5.458, 6.894, 11.427], [2.881, 1.742, 11.356], [8.088, 8.637, 13.352], [8.101, 1.451, 11.989], [10.394, 9.873, 11.945], [5.203, 8.04, 15.577], [1.106, 8.886, 6.206], [4.724, 5.167, 13.465], [4.436, 5.568, 5.807], [0.708, 10.421, 5.746], [0.988, 2.691, 9.824], [4.964, 9.688, 5.806], [10.241, 6.297, 6.601], [1.336, 2.779, 5.703], [5.778, 0.004, 9.339], [4.735, 6.673, 12.882], [7.286, 0.469, 9.461], [9.77, 3.796, 15.5], [8.421, 0.744, 10.578], [3.112, 7.078, 12.548], [9.528, 5.17, 10.146], [2.011, 4.146, 6.335], [9.41, 9.928, 10.664], [1.316, 8.785, 7.832], [4.153, 4.334, 8.287], [0.621, 0.846, 11.972], [5.995, 3.208, 6.278], [0.04, 7.7, 5.823], [4.352, 5.691, 7.428], [8.576, 7.333, 14.152], [7.463, 6.796, 9.646], [7.597, 3.036, 6.172], [9.241, 5.176, 5.934], [2.843, 10.23, 9.464], [1.312, 2.216, 11.369], [6.614, 7.743, 10.643], [9.753, 3.099, 7.644], [5.845, 8.895, 9.708], [5.626, 4.54, 5.413], [3.855, 8.33, 7.727], [4.02, 8.399, 6.098], [4.667, 7.1, 5.361], [5.421, 1.825, 5.674], [1.115, 1.322, 7.854], [5.026, 0.715, 10.59], [2.792, 3.655, 7.688], [5.012, 0.698, 8.024], [2.661, 8.774, 8.75], [3.067, 4.83, 5.293], [8.515, 4.82, 15.672], [8.626, 5.834, 8.989], [5.547, 0.56, 21.078], [7.553, 5.297, 18.898], [2.105, 2.043, 24.705], [6.52, 8.382, 16.524], [3.473, 8.401, 20.944], [0.435, 8.34, 15.17], [7.355, 8.441, 24.278], [2.103, 5.855, 23.183], [0.355, 8.442, 24.281], [0.355, 3.191, 24.28], [7.355, 6.968, 22.89], [9.002, 0.027, 20.982], [0.354, 9.693, 22.696], [2.51, 3.1, 20.697], [0.355, 1.72, 22.891], [5.606, 7.296, 24.704], [0.355, 4.442, 22.698], [7.039, 9.708, 20.494], [9.103, 9.735, 24.652], [7.861, 8.16, 19.437], [4.302, 9.386, 15.629], [3.049, 8.132, 19.07], [9.104, 2.043, 24.704], [8.837, 3.113, 20.486], [3.855, 8.441, 24.282], [7.354, 1.718, 22.89], [7.958, 1.045, 14.241], [5.604, 5.854, 23.182], [8.788, 5.782, 21.12], [5.352, 8.461, 20.545], [7.093, 0.021, 18.662], [8.466, 0.298, 16.115], [2.104, 7.294, 24.707], [2.533, 6.314, 21.031], [5.604, 0.605, 23.18], [9.104, 7.294, 24.706], [10.272, 3.059, 16.835], [9.909, 10.06, 18.311], [3.852, 4.441, 22.699], [0.235, 10.065, 20.094], [7.354, 9.692, 22.695], [9.983, 6.719, 15.637], [3.853, 9.691, 22.697], [3.797, 1.269, 18.457], [2.102, 9.736, 24.655], [2.104, 0.606, 23.181], [0.355, 6.969, 22.891], [9.105, 0.606, 23.179], [5.604, 2.045, 24.705], [5.604, 4.486, 24.657], [5.304, 3.192, 20.251], [1.13, 6.379, 17.047], [7.354, 3.19, 24.281], [3.855, 1.719, 22.892], [2.919, 2.571, 15.76], [3.854, 6.967, 22.894], [7.352, 4.442, 22.697], [2.102, 4.486, 24.658], [7.234, 4.351, 20.584], [9.105, 5.855, 23.182], [8.136, 9.252, 17.426], [0.358, 5.05, 19.479], [5.582, 5.666, 21.052], [3.912, 1.52, 20.287], [3.868, 4.651, 20.519], [9.104, 4.484, 24.654], [3.445, 5.308, 18.701], [0.331, 3.428, 20.618], [5.605, 9.736, 24.654], [1.79, 6.566, 18.871], [9.16, 6.601, 19.317], [3.855, 3.19, 24.282], [9.135, 4.088, 12.349], [1.53, 5.175, 10.109], [0.3, 7.894, 19.762], [5.578, 6.893, 18.454], [2.813, 5.025, 15.739], [0.47, 1.648, 19.681], [8.822, 1.861, 18.285], [0.314, 10.476, 16.076], [6.52, 2.13, 14.78], [4.448, 3.73, 11.802], [1.327, 2.082, 14.498], [2.36, 8.818, 15.432], [7.092, 9.74, 13.968], [9.051, 7.358, 17.312], [1.768, 2.053, 17.615], [4.769, 1.128, 16.216], [9.458, 2.618, 14.341], [9.441, 9.683, 13.227], [4.523, 6.737, 16.249], [2.367, 10.396, 20.859], [6.522, 4.598, 14.741]]}, "structure_after_r2SCAN": {"cell_angstrom": [10.5, 10.5, 30.0], "elements": "O O O O O Si O Si O O O O Si O Si O Si O Si O O O O Si O Si Si Si O Si O O O Si O Si Si O Si Si O O Si O O Si O Si O O O O O O O Si Si O O O O Si O O O O O O Si O O Si O O O O Hf O Hf Hf Hf Hf O O O O O O O Hf O O O O O O Hf O Hf Hf O O O O O O Hf O O O O Hf O Hf O O O Hf O Hf O O O O Hf O O O O O Hf Hf Hf O O Hf Hf O O Hf O Hf Hf Hf Sr Sr O Sr Sr O Sr Ag O Ag Ag Ag O O Ag Sr O O O O Ag", "tags": "111010001010100110011111111010010001111111010010001100111010000001000010112111222221212221211121221211112122112121212222221122122212111112112112111111111111111111111", "positions_angstrom": [[-0.524, 4.948, 14.517], [2.436, 7.729, 9.986], [7.379, 8.482, 11.519], [7.817, 4.798, 8.059], [1.002, 3.479, 12.247], [1.522, 1.25, 6.308], [5.402, 3.393, 7.802], [4.64, 0.647, 6.44], [4.963, 7.698, 13.801], [2.52, 8.545, 5.488], [3.919, 4.495, 9.841], [1.077, 5.396, 6.789], [3.505, 0.263, 10.856], [9.558, 6.74, 8.02], [8.636, 4.002, 6.903], [9.199, 1.622, 9.482], [2.4, 8.216, 11.574], [3.071, 0.876, 6.194], [10.462, 2.067, 8.662], [3.342, 9.493, 11.849], [0.879, 8.62, 11.912], [5.343, 6.834, 11.337], [2.805, 1.613, 11.386], [7.823, 8.64, 13.08], [7.919, 1.256, 11.762], [10.286, 9.824, 11.898], [4.286, 8.27, 15.193], [1.106, 8.886, 6.206], [4.554, 5.118, 13.318], [4.436, 5.568, 5.807], [0.708, 10.421, 5.746], [0.899, 2.631, 9.902], [4.964, 9.688, 5.806], [10.241, 6.297, 6.601], [1.336, 2.779, 5.703], [5.716, -0.095, 9.284], [4.515, 6.597, 12.727], [7.276, 0.177, 9.29], [9.101, 3.789, 15.316], [8.382, 0.579, 10.382], [2.879, 6.883, 12.347], [9.562, 5.202, 10.127], [2.011, 4.146, 6.335], [9.496, 9.868, 10.501], [1.316, 8.785, 7.832], [4.153, 4.334, 8.287], [0.474, 0.823, 12.058], [5.995, 3.208, 6.278], [0.04, 7.7, 5.823], [4.352, 5.691, 7.428], [8.098, 7.199, 13.742], [7.397, 6.743, 9.601], [7.597, 3.036, 6.172], [9.241, 5.176, 5.934], [2.841, 10.223, 9.457], [1.259, 2.144, 11.431], [6.436, 7.692, 10.483], [9.753, 3.099, 7.644], [5.612, 8.789, 9.558], [5.626, 4.54, 5.413], [3.855, 8.33, 7.727], [4.02, 8.399, 6.098], [4.667, 7.1, 5.361], [5.421, 1.825, 5.674], [1.115, 1.322, 7.854], [5.04, 0.627, 10.587], [2.792, 3.655, 7.688], [5.012, 0.698, 8.024], [2.661, 8.774, 8.75], [3.067, 4.83, 5.293], [7.873, 4.702, 15.921], [8.626, 5.834, 8.989], [4.373, 0.783, 20.746], [6.342, 5.533, 18.562], [0.905, 2.257, 24.364], [5.414, 8.736, 16.305], [2.328, 8.623, 20.608], [-0.498, 8.531, 15.378], [6.155, 8.655, 23.937], [0.903, 6.068, 22.841], [-0.846, 8.656, 23.939], [-0.845, 3.404, 23.939], [6.155, 7.182, 22.549], [7.817, 0.226, 20.676], [-0.846, 9.906, 22.354], [1.346, 3.296, 20.321], [-0.845, 1.933, 22.549], [4.405, 7.51, 24.363], [-0.845, 4.656, 22.356], [5.898, 9.975, 20.135], [7.902, 9.949, 24.31], [6.709, 8.408, 19.095], [3.408, 9.606, 14.877], [1.889, 8.324, 18.748], [7.903, 2.257, 24.362], [7.664, 3.353, 20.139], [2.655, 8.654, 23.94], [6.153, 1.932, 22.548], [7.243, 1.13, 13.869], [4.404, 6.068, 22.841], [7.58, 6.013, 20.786], [4.19, 8.714, 20.206], [6.037, 0.314, 18.334], [7.343, 0.66, 15.899], [0.904, 7.508, 24.365], [1.34, 6.47, 20.699], [4.403, 0.819, 22.838], [7.904, 7.508, 24.364], [9.743, 2.973, 16.548], [8.826, 10.278, 18.022], [2.652, 4.654, 22.358], [-0.911, 10.284, 19.824], [6.154, 9.905, 22.353], [9.143, 6.797, 15.517], [2.652, 9.904, 22.356], [2.844, 1.251, 18.129], [0.902, 9.95, 24.313], [0.903, 0.819, 22.839], [-0.846, 7.183, 22.55], [7.904, 0.82, 22.838], [4.404, 2.259, 24.364], [4.403, 4.7, 24.315], [4.137, 3.398, 19.89], [0.172, 6.298, 16.772], [6.154, 3.404, 23.939], [2.654, 1.932, 22.55], [2.555, 2.827, 15.435], [2.654, 7.181, 22.553], [6.152, 4.655, 22.356], [0.901, 4.699, 24.316], [6.047, 4.566, 20.235], [7.904, 6.069, 22.84], [7.093, 9.514, 17.121], [-0.838, 5.245, 19.168], [4.397, 5.884, 20.726], [2.768, 1.716, 19.923], [2.712, 4.839, 20.184], [7.904, 4.698, 24.312], [2.366, 5.54, 18.383], [-0.849, 3.633, 20.333], [4.405, 9.95, 24.312], [0.644, 6.73, 18.608], [7.97, 6.812, 18.991], [2.654, 3.404, 23.94], [9.096, 4.132, 12.226], [1.658, 5.116, 10.306], [-0.862, 8.062, 19.427], [4.396, 7.19, 18.143], [2.01, 5.122, 15.478], [-0.74, 1.82, 19.523], [7.84, 2.165, 17.892], [-0.565, 10.727, 16.0], [5.589, 2.029, 13.868], [4.72, 3.218, 12.054], [1.139, 1.748, 14.324], [1.431, 9.103, 15.128], [6.812, 9.673, 13.758], [7.95, 7.53, 16.988], [1.105, 2.127, 17.226], [4.178, 1.177, 15.907], [8.615, 2.704, 14.164], [9.225, 9.561, 13.054], [3.457, 7.068, 15.869], [1.204, 10.579, 20.515], [6.153, 4.814, 14.685]]}, "run_times": ["melt and quench of 2 cells with the learned potential PET-MAD, 64 runs (165 atoms): 2,866 to 7,043 s each on 4 vCPUs (AMD EPYC, Intel Xeon).", "r²SCAN relaxation, 124 runs (165 atoms): 115 to 1,288 s each on 16 vCPUs (AMD EPYC, Intel Xeon).", "HSE06 single point, 4 runs (165 atoms): 513 to 999 s each on 16 vCPUs (AMD EPYC, Intel Xeon)."]}